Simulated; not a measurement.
{"formula": "RbTl2USe4", "space_group": "P2/m", "property": "magnetic ground state among collinear orders", "method": {"name": "r²SCAN+rVV10", "program": "dft", "known_error": "On compounds of Ce, Yb and the actinides in our tests, it told rightly whether a magnet has a net moment or is an antiferromagnet in 29 of 41, and gave moments to 30 of 43 that have no magnetic order. Its competing phases and elements may have used any of our builds. Put on one zero, their energies agreed within 0.13 meV per atom in nine of ten, but about one magnetic run in fifty ended in another state."}, "notes": ["The moments are spins alone, and a site's is that within a sphere whose radius is about 0.4 of its atom's shortest bond.", "A label such as Se2 counts that element's sites, in the structure's order.", "The values with spin–orbit coupling rest on a further run, with no atom moved and the spins started along c. All the others leave it out. A small change in an actinide's spin doesn't show that the coupling matters little.", "A partly filled 5f shell has several states in r²SCAN, and a calculation can end in one that is up to 0.1 eV per atom above the lowest, with another gap and another ranking of the magnetic orders.", "The moments on uranium are the spins alone, without the orbital moment, which opposes the spin and is usually as large or larger. The real moments on uranium, and their order, may be quite different, or they may vanish.", "r²SCAN puts the filled 5f levels of uranium too high and the empty ones too low, so the real gap may be much wider than r²SCAN's.", "The ground state's two gaps alone don't show whether spin–orbit coupling has inverted the bands.", "With spin–orbit coupling a gap in r²SCAN+rVV10 is usually too narrow, unless the bands are inverted, so it needn't be nearer the real one than the gap without."], "caution": "Some of these results are doubtful; see the notes after them.", "values": {"magnetic_order": "antiferromagnetic", "kind_of_order_is_decided_in_this_method": true, "net_moment_μB_per_formula_unit": 0.0, "site_moments_μB": {"U": [1.44, -1.44], "Se2": [0.1, -0.1]}, "with_spin_orbit": {"sizes_of_spin_moments_μB": {"U": 1.29}}, "without_it_on_the_same_k_points": {"sizes_of_spin_moments_μB": {"U": 1.45}}, "list_of_orders": [{"order": "the ground state's order (spins opposed in all of the U–U pairs at 4.30 Å, all at 7.83 Å and none at 7.99 Å)", "energy_meV_per_magnetic_atom": -17.3}, {"order": "spins opposed in all of the U–U pairs at 4.30 Å, none at 7.83 Å and all at 7.99 Å", "energy_meV_per_magnetic_atom": -16.8}, {"order": "spins opposed in all of the U–U pairs at 4.30 Å, none at 7.83 Å and none at 7.99 Å", "energy_meV_per_magnetic_atom": -14.7}, {"order": "spins opposed in all of the U–U pairs at 4.30 Å, all at 7.83 Å and all at 7.99 Å", "energy_meV_per_magnetic_atom": -14.3}, {"order": "parallel spins", "energy_meV_per_magnetic_atom": 0}]}, "structure": {"cell": {"a": 7.83, "b": 4.29, "c": 7.993, "beta": 108.74}, "sites": [["Rb", "1a", 0, 0, 0], ["Tl", "1e", 0.5, 0.5, 0], ["Tl", "1g", 0.5, 0, 0.5], ["U", "1f", 0, 0.5, 0.5], ["Se", "2m", 0.212, 0, 0.7018], ["Se", "2n", 0.2181, 0.5, 0.3031]], "relaxed_in": "r²SCAN+rVV10", "starting_structure": "a calculated one from the Alexandria database"}, "ground_state": {"method": "r²SCAN+rVV10", "program": "dft", "energy_above_hull_meV_per_atom": 66}, "notes_on_the_results": {"notes": ["By their coarse meshes of k-points, the list's energies can be several meV off.", "Spins are opposed in all of the U–U pairs at 4.29 Å. The spins form alternating (110) layers, 3.7 Å apart.", "This is the lowest state found from nine collinear starts. The list's distances and energies, per U, are from rougher runs with fewer k-points, on the structure relaxed from parallel spins. With the two compared states relaxed and with the full k-points, this state lies 18.0 meV per U below parallel spins. The list leaves out further states, from −8.9 up. In the list, the state at 0 is a metal."]}}